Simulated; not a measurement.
{"step": "SiH3N(CH3)2* → N(CH3)2* + SiH3*", "covered_by": "N(CH3)2*, 6 in the cell, or 3.9 a nm²", "face": "TaSi₂(10-12)", "about": "Part of a network of reactions for the thermal atomic layer deposition of TaSi2 on itself. The slab was cut from the crystal at rev-vdW-DF2's lattice (a = 4.800, c = 6.586 Å), and is 7.6 Å thick, with its lowest 52% of atoms held and Si outermost. In rev-vdW-DF2 it had the lowest surface energy of 24 endings of 6 low-index faces that aren't polar, each in its smallest cell, at chemical potentials midway between those of the film's equilibria with its two neighbouring solids. In rev-vdW-DF2's tests of this slab with Cl, CO and an adatom, a finer k-mesh than the energies' moved an energy of adsorption by up to 0.009 eV (0.6%), a wider cell (where the site was the same) by 0.01 eV (0.7%), and more held layers by 0.06 eV (3.8%), where the percentages are of those energies' mean size.", "method": "Plane-wave PAW DFT in our DFT code. rev-vdW-DF2 made the structures and vibrations, from starts that learned potentials proposed, and r²SCAN+rVV10, optB88-vdW and RPBE are single points on those structures. optB88-vdW is close kin to rev-vdW-DF2, so their agreement shows little. RPBE has no dispersion, so it binds large fragments too weakly, to the slab and to each other. A star marks what is adsorbed. Energies are electronic, with no zero-point energy unless they say so. PET-MAD ran with D3 dispersion. The slab is Ta27Si60, with its lowest 45 atoms held, in a cell of 1.53 nm² by 25 Å, with a dipole correction. Its k-mesh is 2×2 shifted for structures and 3×3 shifted for energies, which are extrapolated from a Gaussian smearing of 0.2 eV. Each energy had a search for lower electronic states. rev-vdW-DF2's also tested for a magnet, and the other methods have spin only where it found one. In a bond or a structure the slab's atoms are marked (s) and the layer's (l), and z is from the slab's highest atom under the layer alone. Atoms count as bonded within 1.22 times the sum of their covalent radii plus 0.1 Å, and hollows of different stacking aren't told apart. Wavenumbers are with the slab held still, so by the reduced mass the stretch of a bond to one of its atoms is too low, by up to about half where that atom is much the lighter. The layer is held still too, so the stretch of a heavy atom's bond to one of its light atoms can be several times too low. The layer's copies are spectators, and whatever the equation names is added to them. Every structure has that same count, which stay whole on the slab but are arranged anew, and its energy is taken against the layer alone, as its own search arranged it, which needn't be the lowest way. What is added can squeeze the spectators into the rest of a small cell, which can cost more than on a wide face at this coverage. Only a metal atom that is added, bare or in a complex, may bond to spectators, and not if one of its ligands is their like. Any other bond to one counts as another species, and so as another step. Whether such a layer would form, or last at a process's temperature, isn't tested here. Each reactant and product is at its lowest found, in a cell of its own with the whole layer. But SiH3N(CH3)2* was sought by landing the free molecule, so a lower form may lie behind a barrier. A path may pass through such a form, and the values still count from the given one.", "the_layer_alone_in_rev-vdW-DF2": {"copies_by_their_bonds": {"N to 1 Si and 1 Ta": 3, "N to 1 Si": 3}}, "search": "The learned potential PET-MAD began 18 scans and 40 guesses with the bonds half made, tried tops in 64 further arrangements of the spectators, and refined the lowest. Another search began from a low pose of SiH3N(CH3)2* that DFT had relaxed. DFT tried only the lowest few paths, and a lower one may exist. Moves between sites, of the spectators too, are taken to be faster than the step.", "known_errors": ["Against 15 barriers of small molecules on Ru, Rh, Ir and NiAl, derived from measurements (three are those of functionals that match molecular beams, one of them RPBE), the mean absolute error was 0.41 eV (46% of the mean size) in rev-vdW-DF2, 0.50 (55%) in r²SCAN+rVV10, 0.35 (39%) in optB88-vdW and 0.16 (18%) in RPBE. On average rev-vdW-DF2 put the 7 from the gas 0.56 eV (77%) too low, the 5 splittings on the surface 0.29 eV (31%) too low and the 3 recombinations 0.28 eV (22%) too high. In rev-vdW-DF2, 29 differences between them of over 0.2 eV (0.87 on average) were 58% off, and 86% had the right sign. So rev-vdW-DF2 missed our pass mark (0.2 eV and 25%, with differences under 50% off and 85% right in sign). RPBE met it. Trends between faces are barely tested. No measured case had a halogen, a precursor or a large ligand, or was on Mo or a silicide.", "That check is of clean faces. Among spectators only two values were checked, water's binding among O on Ru and CO's barrier to burning among O on Rh (with 0.44 of a layer, against the measured 0.5), and the mean absolute error was 0.18 eV (20% of the mean size) in rev-vdW-DF2, 0.33 (37%) in r²SCAN+rVV10, 0.18 (21%) in optB88-vdW and 0.27 (30%) in RPBE. These are too few for a pass.", "A lower arrangement may exist. A fragment that is no step's reactant has seldom had such a start.", "Of 161 random states and tops on covered faces, a search twice as long from another seed found one lower by over 0.1 eV for 29 (18%), by 1.12 eV at most, and only a higher one for 25. It found one for 1 of the 2 that had none.", "In 14 random cases with no spin in the narrower cells, VASP's r²SCAN+rVV10 gave the saddles' heights over their two ends within 0.008 eV of this program's on average (1.0% of their mean size), and 0.04 eV at worst."], "outcome": "The top is a saddle that was converged on DFT's forces, with a negative curvature along its mode. DFT relaxations from its two sides gave the structures before and after it. Those could stop at 0.05 eV/Å, so either may be a shelf and no true minimum.", "top_above_the_reactants_eV": {"covered": {"r²SCAN+rVV10": 1.17, "optB88-vdW": 1.32, "RPBE": 2.0}, "clean": {"rev-vdW-DF2": 0.3, "r²SCAN+rVV10": 0.37, "optB88-vdW": 0.31, "RPBE": 0.34}}, "top_above_the_free_molecule_eV": {"covered": {"r²SCAN+rVV10": 0.75, "optB88-vdW": 0.8, "RPBE": 2.32, "signs": "agree"}, "clean": {"rev-vdW-DF2": -1.36, "r²SCAN+rVV10": -1.46, "optB88-vdW": -1.17, "RPBE": -0.17}}, "rise_of_the_top_from_the_clean_face_eV": {"r²SCAN+rVV10": 2.21, "optB88-vdW": 1.97, "RPBE": 2.49, "signs": "agree"}, "rates": {"about": "By transition-state theory, at kT/h over the highest in free energy of the top and the two sides, with no tunnelling, diffusion or count of equivalent paths. Where two fragments meet, a constant is per site, and is to be multiplied by both coverages. The adsorbate's atoms vibrate harmonically on a rigid slab, with imaginary modes and those under 50 cm⁻¹ raised to that, which understates the entropy of what is loosely bound. They leave out the layer's own vibrations and the entropy of its arrangements. The products apart have no energy here, so no rise to them is counted.", "°C": [200, 300, 400], "forward": {"rev-vdW-DF2_zero_point_change_to_the_top_eV": -0.07, "rev-vdW-DF2_prefactor_over_the_top_at_300_°C_per_s": "6.2e+09", "log10_rate_constant_per_s": {"rev-vdW-DF2": [-1.5, 0.5, 1.8], "r²SCAN+rVV10": [-1.8, 0.2, 1.6], "optB88-vdW": [-3.5, -1.2, 0.4], "RPBE": [-10.7, -7.1, -4.6], "range": [9.2, 7.6, 6.4], "range_without_RPBE": [2.0, 1.7, 1.4]}}, "from_the_gas": {"about": "Of an ideal gas that is trapped at every collision, and then either leaves or takes this step, on 15 sites a nm². It assumes a free way to where the path begins, which may be a ready hole in the layer, so the real chance may be orders of magnitude lower.", "collisions_per_site_and_s_at_10_Pa": [9300.0, 8500.0, 7800.0], "log10_chance_per_collision_if_the_way_in_is_free": {"rev-vdW-DF2": [-14.2, -12.8, -11.7], "r²SCAN+rVV10": [-14.1, -12.7, -11.7], "optB88-vdW": [-14.7, -13.1, -12.0], "RPBE": [-30.7, -26.4, -23.3], "range": [16.6, 13.7, 11.6], "range_without_RPBE": [0.6, 0.4, 0.3]}}}, "in_rev-vdW-DF2": {"apart": {"SiH3N(CH3)2*": "it lies clear of the slab", "SiH3*": "Si to 2 Si and 2 Ta; H to 1 Ta (×2)"}, "along_the_path": {"before": {"eV_against_the_top_on_the_structures_mesh": -0.48, "parting_N5–Si10_Å": 1.89, "bonded": "N to 1 Si; Si to 1 Si and 2 Ta; H to 1 Ta (×2)"}, "top": {"eV_against_the_top_on_the_structures_mesh": 0.0, "parting_N5–Si10_Å": 2.64, "bonded": "N to 1 Si; Si to 3 Si and 2 Ta; H to 1 Ta (×2)"}, "after": {"eV_against_the_top_on_the_structures_mesh": -0.17, "parting_N5–Si10_Å": 3.56, "bonded": "N to 1 Si; Si to 2 Si and 2 Ta; H to 1 Ta (×2)"}}, "at_the_top": {"bonds_to_the_slab_Å": {"N5–Si(s)": [1.83], "Si10–Ta(s)": [2.55, 2.59], "Si10–Si(s)": [2.69, 2.75, 2.81], "H11–Ta(s)": [1.84], "H13–Ta(s)": [1.88]}, "own_bonds_Å": {"C1–N5": 1.45, "N5–C6": 1.45, "Si10–H11": 1.89, "Si10–H12": 1.5, "Si10–H13": 1.77}, "bader_charge_e": -1.2, "bader_charges_e": {"C1": 0.33, "N5": -1.39, "C6": 0.34, "Si10": 1.07}, "work_function_eV": {"the_layer_alone": 3.4, "with_it": 3.5}, "wavenumbers_cm-1": "186i 116 141 161 209 223 242 276 296 299 339 499 531 605 644 655 676 842 935 1048 1071 1110 1154 1227 1384 1406 1411 1419 1441 1458 1539 1669 2082 2856 2866 2914 2921 2968 3023", "to_the_nearest_spectators_Å": ["H9–H(l) 2.04", "H11–H(l) 2.07", "H8–H(l) 2.08"], "structure_Å": "C1 0.00 0.00 2.42; H2 0.69 0.44 3.16; H3 -0.33 0.80 1.74; H4 -0.89 -0.36 2.97; N5 0.63 -1.09 1.69; C6 1.36 -1.97 2.58; H7 0.66 -2.49 3.26; H8 2.08 -1.42 3.20; H9 1.90 -2.73 2.00; Si10 -1.46 -2.38 0.70; H11 0.05 -3.50 0.91; H12 -1.77 -2.38 2.16; H13 -1.58 -0.63 0.49; Si(s) 0.97 -1.21 -0.10; Ta(s) -1.39 -0.83 -1.37; Ta(s) 0.02 -3.69 -0.92; Si(s) -3.76 -1.94 -0.62; Si(s) -2.33 -4.82 -0.25; H(l) 3.56 -3.71 2.67; H(l) 0.62 -4.69 2.51; H(l) 3.03 0.39 2.81"}}, "notes": ["SiH3N(CH3)2* is bound differently on the clean face (N to 1 Si; Si to 1 Si and 2 Ta; H to 1 Ta (×2)), so the two faces' values are of unlike states.", "In RPBE the reactant lies above the free molecule at this structure, so barriers and rates from that state mean little there."], "doubts": ["Some of these results are doubtful; see the notes after them."], "notes_on_the_results": {"doubts": ["In rev-vdW-DF2 2 of 5 starts of SiH3N(CH3)2* didn't stay as they were. The lowest of those became SiH2N(CH3)2* + H*, 0.13 eV below the given state, which may be short-lived.", "On PET-MAD 6 of 56 starts of SiH3N(CH3)2* broke up, so it may split where it reaches the slab, as most of those starts put it in a ready hole in the layer. Its state is only the lowest that stayed whole.", "In rev-vdW-DF2 1 of 3 starts of SiH3N(CH3)2* on the clean face didn't stay as they were. The lowest of those became SiH2N(CH3)2* + H*, 0.13 eV above the given state, which may be short-lived.", "SiH3*, with the layer, moves an atom of the slab by about 0.87 Å, so it doesn't simply lie on the face as that was cut."]}, "run_times": ["a search for a fragment's layers with the learned potential PET-MAD (195 atoms): 5,855 s on 16 vCPUs (Intel Xeon).", "anneals by molecular dynamics, and relaxations with a learned potential, and not DFT (141 atoms): 106 s on one shared H100.", "relaxations with a learned potential, and not DFT (141 atoms): 1 s on one shared H100.", "rev-vdW-DF2 relaxation of a slab in our DFT code, 5 runs (141 atoms): 194 to 685 s each on 16 vCPUs (AMD EPYC, Intel Xeon).", "rev-vdW-DF2 single point on a slab in our DFT code, with a search for lower electronic states, 3 runs (141 to 154 atoms): 39 to 672 s each on 16 vCPUs (AMD EPYC, Intel Xeon).", "a search for a fragment's poses with the learned potential PET-MAD (100 atoms): 940 s on 16 vCPUs (AMD EPYC).", "a search for a step's saddles with the learned potential PET-MAD, 3 runs (100 to 154 atoms): 526 to 4,118 s each on 16 vCPUs (AMD EPYC, Intel Xeon).", "a search for a fragment's poses among spectators with the learned potential PET-MAD (154 atoms): 2,273 s on 16 vCPUs (Intel Xeon).", "rev-vdW-DF2 search for a saddle and its ends in our DFT code, with the learned potential PET-MAD choosing the steps, 2 runs (154 atoms): 560 to 3,370 s each on 16 vCPUs (AMD EPYC, Intel Xeon).", "r²SCAN+rVV10 single point on a slab in our DFT code, with a search for lower electronic states, 2 runs (141 to 154 atoms): 357 to 370 s each on 16 vCPUs (AMD EPYC, Intel Xeon).", "optB88-vdW single point on a slab in our DFT code, with a search for lower electronic states, 2 runs (141 to 154 atoms): 107 to 196 s each on 16 vCPUs (AMD EPYC, Intel Xeon).", "RPBE single point on a slab in our DFT code, with a search for lower electronic states, 2 runs (141 to 154 atoms): 116 to 140 s each on 16 vCPUs (AMD EPYC, Intel Xeon).", "rev-vdW-DF2 force constants of an adsorbate by finite differences in our DFT code, 3 runs (154 atoms): 994 to 2,827 s each on 16 vCPUs (Intel Xeon)."]}